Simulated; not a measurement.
{"material": "amorphous Si₆₃Mg₂₇Al₁₀ oxide", "family": "silicate glasses and oxynitrides", "design": {"base": "Si", "second": "Mg", "second_percent": 27, "third": "Al", "third_percent": 10, "fourth": null, "fourth_percent": 0, "nitrogen": 0}, "nominal_atomic_percent": {"Al": 3.73, "Mg": 10.07, "O": 62.69, "Si": 23.51}, "method": "One cell of this glass, which learned potentials quenched from the melt and DFT then relaxed. One cell's values scatter about the glass's. Springs kept the hot anions from pairing. So fast a quench leaves more disorder than a real glass has, and the composition may really crystallise or unmix. VASP then calculated the cells in r²SCAN+rVV10 at one k-point, without spin. A cell counts as relaxed if no force is over 0.15 eV/Å. A learned potential proposes how the ions follow a strain or a field, and directions in which it slides are pinned. That can leave one cell's modulus a fifth too high. The moduli are Voigt's averages, an upper bound. Neighbours are counted within 1.32 times the cation's usual distance to its three nearest anions, and their means are over the cations. The mean bond length averages each kind of bond's median. The formation energy is from the elements' crystals and molecules, whose runs had their own cutoff and k-meshes, with no correction. The electrons' responses are plain r²SCAN's. The spectrum is of independent electrons on a finer mesh, with the empty bands raised by HSE06's shift. Tauc's line is fitted where α is 30,000 to 200,000 per cm, and no gap is given where it ends well below the cells' lowest transitions. The index is at 633 nm, from ε∞ in a finite field, with that spectrum's dispersion.", "check_against_measurements": {"summary": "Against measurements on dense films and bulk glasses of oxides and oxynitrides, this method's mean error, and its root-mean-square error in a change, were: density 1% low and 5% (45 cases); Young's modulus 18% low and 21% (29 cases); index 1% high and 3% (34 cases); dielectric constant κ 3% low and 37% (76 cases); Tauc gap 13% low and 23% (31 cases, and 1 with no value). Over amorphous materials of all sorts, they were 1% high and 2% for 50 bond lengths, and 1% high and 13% for 53 coordination numbers. No formation energy or thermal conductivity was compared.", "properties": {"density": {"bar": "met", "least_change_taken_as_resolved": "12%"}, "Young's modulus": {"bar": "missed, with an error in a change of 21% (23% among films), against a bar of 11% and 64% for predicting no change", "least_change_taken_as_resolved": "26%"}, "refractive index": {"bar": "missed, with an error in a change of 4.1% among films, against a bar of 3.5% and 19% for predicting no change", "least_change_taken_as_resolved": "7%"}, "dielectric constant κ": {"bar": "missed, with an error in a change of 37% (45% among films), against a bar of 15% and 90% for predicting no change", "least_change_taken_as_resolved": "57%"}, "Tauc gap": {"bar": "missed, with an error in a change of 23%, against a bar of 9% and 39% for predicting no change", "least_change_taken_as_resolved": "26%"}, "mean bond length": {"bar": "missed, with an error in a change of 2.7% among films, against a bar of 2% and 22% for predicting no change", "least_change_taken_as_resolved": "4%"}, "mean coordination number": {"bar": "missed, with an error in a change of 13% (15% among films), against a bar of 10% and 69% for predicting no change", "least_change_taken_as_resolved": "17%"}}}, "atoms_in_the_cell": {"Al": 4, "Mg": 10, "O": 62, "Si": 23}, "density_g_per_cm3": 2.525, "youngs_modulus_gpa": 87.939, "mean_coordination": 4.243, "mean_bond_length_angstrom": 1.771, "formation_energy_ev_per_atom": -2.985, "static_dielectric_constant": 5.303, "refractive_index": 1.534, "tauc_gap_ev": 6.288, "bulk_modulus_gpa": 55.021, "shear_modulus_gpa": 35.643, "electronic_dielectric_constant": 2.326, "hse06_gap_between_levels_at_gamma_ev": 5.452, "failures": [], "structure_from_the_learned_potential": {"cubic_cell_side_angstrom": 10.967, "positions_angstrom": {"Al": [[6.611, 10.514, 1.237], [6.221, 5.546, 9.95], [10.467, 7.635, 8.697], [7.328, 3.92, 8.126]], "Mg": [[2.675, 9.607, 1.232], [0.908, 5.001, 10.309], [10.697, 3.751, 7.817], [5.683, 6.089, 6.43], [4.203, 5.705, 1.087], [0.872, 4.476, 5.124], [4.455, 8.13, 3.065], [4.181, 10.905, 9.685], [3.504, 5.276, 4.25], [7.779, 8.133, 8.709]], "O": [[3.23, 6.679, 8.106], [3.943, 8.85, 9.433], [4.733, 4.529, 10.309], [8.798, 4.253, 7.277], [2.727, 9.311, 7.223], [6.799, 2.31, 7.783], [2.585, 2.907, 10.433], [0.001, 6.774, 10.176], [5.384, 2.321, 3.866], [7.948, 10.032, 0.289], [0.713, 2.755, 6.318], [1.532, 8.519, 0.262], [1.089, 10.376, 2.37], [1.726, 0.787, 4.543], [3.481, 2.023, 1.849], [5.057, 8.228, 7.126], [2.46, 5.385, 5.97], [4.372, 4.462, 2.547], [0.418, 6.723, 1.952], [10.405, 5.539, 5.834], [9.44, 8.911, 9.433], [3.265, 9.712, 3.206], [10.515, 10.797, 0.105], [3.035, 6.729, 2.91], [1.481, 4.756, 3.363], [4.571, 1.945, 9.126], [1.285, 9.264, 4.989], [5.575, 6.981, 4.443], [6.179, 9.6, 2.718], [7.791, 8.421, 4.395], [2.849, 0.299, 0.06], [0.918, 1.745, 1.194], [3.256, 3.138, 4.42], [6.926, 3.833, 1.985], [9.874, 8.435, 0.978], [6.361, 5.941, 0.734], [7.747, 6.167, 3.022], [7.612, 4.188, 9.872], [5.151, 4.43, 5.624], [6.691, 1.213, 1.613], [4.571, 1.881, 6.418], [2.232, 5.362, 0.776], [8.761, 2.526, 0.67], [3.424, 4.049, 8.111], [10.287, 3.829, 9.854], [9.786, 0.463, 2.511], [0.384, 8.374, 7.419], [10.13, 1.155, 5.065], [7.408, 9.35, 7.354], [7.689, 6.166, 5.723], [0.779, 0.073, 6.86], [8.911, 5.137, 0.875], [7.922, 0.034, 4.286], [9.093, 6.792, 7.89], [6.289, 5.352, 8.151], [6.174, 7.509, 9.778], [5.318, 10.873, 7.859], [4.416, 7.815, 0.935], [5.42, 10.004, 0.002], [5.781, 9.985, 5.314], [1.106, 5.078, 8.315], [8.453, 2.399, 3.362]], "Si": [[7.681, 2.421, 1.918], [4.133, 2.959, 2.968], [9.103, 1.019, 3.86], [7.198, 6.922, 4.319], [2.445, 1.747, 0.639], [2.5, 5.297, 7.553], [7.494, 5.31, 1.688], [1.891, 10.27, 3.839], [5.095, 8.433, 10.595], [0.282, 7.637, 0.624], [0.65, 1.252, 5.72], [1.201, 9.472, 6.619], [0.069, 0.392, 1.522], [6.924, 9.773, 4.156], [5.96, 9.629, 6.879], [9.06, 5.753, 6.6], [5.411, 1.559, 7.732], [4.699, 2.96, 5.235], [1.762, 5.876, 2.271], [3.634, 8.216, 7.954], [8.983, 3.886, 10.78], [9.419, 9.59, 10.92], [3.847, 3.426, 9.529]]}}, "structure_relaxed_by_dft": {"cubic_cell_side_angstrom": 10.937, "positions_angstrom": {"Al": [[6.576, 10.493, 1.234], [6.209, 5.536, 9.918], [10.445, 7.605, 8.682], [7.32, 3.911, 8.093]], "Mg": [[2.679, 9.566, 1.22], [0.908, 4.98, 10.276], [10.674, 3.707, 7.816], [5.661, 6.082, 6.415], [4.193, 5.691, 1.079], [0.858, 4.466, 5.099], [4.444, 8.107, 3.06], [4.154, 10.881, 9.657], [3.486, 5.25, 4.232], [7.763, 8.106, 8.668]], "O": [[3.223, 6.653, 8.085], [3.924, 8.829, 9.402], [4.725, 4.525, 10.28], [8.794, 4.24, 7.245], [2.743, 9.279, 7.161], [6.799, 2.295, 7.758], [2.573, 2.908, 10.41], [10.918, 6.738, 10.162], [5.388, 2.308, 3.864], [7.912, 10.013, 0.287], [0.723, 2.754, 6.305], [1.52, 8.491, 0.253], [1.079, 10.339, 2.357], [1.721, 0.787, 4.523], [3.488, 1.999, 1.842], [5.058, 8.185, 7.109], [2.449, 5.367, 5.942], [4.363, 4.445, 2.531], [0.411, 6.711, 1.967], [10.371, 5.558, 5.763], [9.416, 8.881, 9.408], [3.261, 9.685, 3.195], [10.48, 10.777, 0.097], [3.033, 6.706, 2.902], [1.487, 4.721, 3.342], [4.569, 1.941, 9.116], [1.263, 9.233, 4.964], [5.557, 6.966, 4.428], [6.149, 9.57, 2.705], [7.768, 8.412, 4.388], [2.817, 0.292, 0.052], [0.911, 1.754, 1.214], [3.251, 3.118, 4.407], [6.907, 3.84, 1.972], [9.836, 8.421, 0.988], [6.358, 5.95, 0.729], [7.746, 6.155, 3.023], [7.6, 4.178, 9.84], [5.134, 4.416, 5.623], [6.658, 1.219, 1.624], [4.55, 1.864, 6.415], [2.223, 5.357, 0.763], [8.743, 2.514, 0.684], [3.407, 4.027, 8.085], [10.273, 3.794, 9.832], [9.747, 0.461, 2.511], [0.404, 8.341, 7.415], [10.1, 1.148, 5.066], [7.406, 9.32, 7.31], [7.66, 6.157, 5.72], [0.783, 0.069, 6.848], [8.906, 5.129, 0.872], [7.878, 0.054, 4.281], [9.078, 6.767, 7.87], [6.281, 5.341, 8.124], [6.157, 7.497, 9.742], [5.308, 10.83, 7.853], [4.386, 7.796, 0.93], [5.385, 9.988, 0.006], [5.74, 9.962, 5.298], [1.088, 5.066, 8.283], [8.435, 2.416, 3.369]], "Si": [[7.654, 2.423, 1.926], [4.136, 2.939, 2.96], [9.072, 1.026, 3.863], [7.183, 6.91, 4.313], [2.432, 1.742, 0.642], [2.488, 5.278, 7.525], [7.488, 5.314, 1.683], [1.882, 10.239, 3.82], [5.076, 8.416, 10.564], [0.269, 7.611, 0.63], [0.655, 1.248, 5.709], [1.202, 9.438, 6.595], [0.059, 0.395, 1.52], [6.89, 9.757, 4.146], [5.947, 9.597, 6.859], [9.046, 5.743, 6.57], [5.408, 1.546, 7.72], [4.688, 2.943, 5.23], [1.756, 5.858, 2.265], [3.628, 8.188, 7.925], [8.964, 3.868, 10.754], [9.384, 9.57, 10.887], [3.839, 3.417, 9.505]]}}, "run_times": ["melt and quench on the learned potential PET-MAD-S 1.6 (with VASP's single points, to correct its pressure), 6 runs (99 to 102 atoms): 6,797 to 7,326 s each on 4 vCPUs (AMD EPYC).", "r²SCAN+rVV10 relaxation in VASP, 6 runs (99 to 102 atoms): 321 to 586 s each on 16 vCPUs (AMD EPYC).", "r²SCAN response to a field in VASP, 4 runs (99 to 102 atoms): 1,096 to 1,460 s each on 16 vCPUs (AMD EPYC, Intel Xeon).", "r²SCAN response to a field in VASP (again, by damped steps, as the Born charges had missed their sum rule) (99 atoms): 893 s on 16 vCPUs (Intel Xeon).", "r²SCAN+rVV10 force constants in VASP, 4 runs (99 to 102 atoms): 411 to 900 s each on 16 vCPUs (AMD EPYC).", "r²SCAN+rVV10 elastic constants in VASP, 6 runs (99 to 102 atoms): 568 to 1,027 s each on 16 vCPUs (AMD EPYC, Intel Xeon).", "HSE06 levels in VASP, 4 runs (99 to 102 atoms): 145 to 388 s each on 16 vCPUs (AMD EPYC).", "r²SCAN optical spectrum in VASP, 4 runs (99 to 102 atoms): 323 to 569 s each on 16 vCPUs (AMD EPYC, Intel Xeon)."]}